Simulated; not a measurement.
{"formula": "LiSrSeI", "space_group": "R-3m", "property": "refractive index and optical absorption", "method": {"name": "r²SCAN+rVV10 by independent particles, moved to HSE06's gap, without excitons, local fields, phonons or spin–orbit coupling", "program": "dft", "known_error": "In our tests on 54 crystals with direct gaps over 1.2 eV, it missed the refractive index measured below the gap by 3% on average, while Abbe numbers were about a quarter too high, and absorption near the edge was often only half the measured."}, "notes": ["Local fields would lower the index and the absorption most for light polarised perpendicular to its layers. In our tests on four layered semiconductors, that index less the one within the layers was 0.2 to 0.6 too high, so a large birefringence may be half the real one, and a small one many times too small or of the wrong sign. If p, d or f levels of I form a band edge, spin–orbit coupling mixes them, which can brighten a weak or forbidden transition, though not one that parity forbids.", "Coordinates of k are in the reciprocal axes of the conventional cell.", "The remaining notes are on the crystal's structure and ground state.", "The gap in r²SCAN+rVV10 is typically 20 to 30% too narrow, by our tests.", "With spin–orbit coupling a gap in r²SCAN+rVV10 is usually too narrow, so it needn't be nearer the real one than the gap without."], "caution": "Some of these results are doubtful; see the notes after them.", "values": {"refractive_index_at_long_wavelengths": 2.02, "electronic_permittivity": 4.1, "refractive_index_at_589_nm": 2.1, "birefringence_at_long_wavelengths": 0.003, "birefringence_at_589_nm": 0.002, "abbe_number": 19, "onset_of_direct_absorption_at_1_per_μm_eV": 4.42, "onset_above_band_gap_eV": 0.4, "onset_of_direct_absorption_at_10_per_μm_eV": 4.67, "direct_absorption_at_589_nm_per_μm": 0, "efficiency_of_an_ideal_solar_cell_0.5_μm_thick_by_direct_absorption_percent": 0.0}, "structure": {"cell": {"a": 4.442, "c": 43.124}, "sites": [["Li", "6c", 0, 0, 0.1864], ["Sr", "6c", 0, 0, 0.4189], ["Se", "6c", 0, 0, 0.1272], ["I", "6c", 0, 0, 0.2934]], "relaxed_in": "r²SCAN+rVV10", "starting_structure": "a calculated one from the Alexandria database"}, "ground_state": {"method": "r²SCAN+rVV10", "program": "dft", "energy_above_hull_meV_per_atom": 51, "magnetic_order": "none"}, "notes_on_the_results": {"notes": ["Every transition is moved up by 0.37 eV, which makes the least direct gap 4.38 eV, as in HSE06. The band gap in HSE06 is 4.03 eV, and without phonons nothing is absorbed between the two.", "The transition across r²SCAN+rVV10's least direct gap, at the zone-boundary point k = (0, 0.5, 1), is forbidden or nearly so: its Kane energy 2|p|²/m is under 0.01 eV. The first transition at that point whose mean Kane energy is 1 eV or more lies 0.33 eV higher.", "The polarisations' onsets lie close together: their spread, from where one reaches 1 per μm to where all do, is 0.01 eV.", "Up to 11 eV, the mean ε₂, smoothed by 0.1 eV, has peaks of 5.7 at 5.4 eV, 7.0 at 6.8 eV and 6.7 at 7.7 eV.", "Spin–orbit coupling, which is left out, narrows the least direct gap by 0.27 eV, and may move the onsets by as much.", "The onsets share the error of HSE06's gap. In our tests on crystals other than halides to which it gave 4 to 6 eV, HSE06 missed 14 measured band gaps by 0.4 eV on average, nearly always too narrow, and 28 edges of absorption by as much, either way."]}, "run_times": {"this_property": ["HSE06 single point with band energies (8 atoms, 25 k-points, bands at 3 k-points): 22 s on 16 vCPUs (Intel Xeon).", "r²SCAN+rVV10 single point with independent-particle optics (8 atoms, 100 k-points, 100 bands, k·p interpolation between the k-points): 60 s on 4 vCPUs (Intel Xeon).", "r²SCAN+rVV10 single point with independent-particle optics (8 atoms, 100 k-points, 1 k-point for the optics, 32 empty bands): 36 s on 4 vCPUs (Intel Xeon).", "Together these used 12 vCPU-minutes."]}}